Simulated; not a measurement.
{"fragment": "F", "formula": "F", "covered_by": "F*, 8 in the cell, or 5.1 a nm²", "face": "IrSi(011)", "about": "Part of a network of reactions for the thermal atomic layer deposition of IrSi on itself. The slab was cut from the crystal at rev-vdW-DF2's lattice (a = 5.556, b = 3.295, c = 6.265 Å), and is 7.4 Å thick, with its lowest 50% of atoms held and Si outermost. In rev-vdW-DF2 it had the lowest surface energy, by only 1 to 3%, of 38 endings of 9 low-index faces that aren't polar, each in its smallest cell, at chemical potentials midway between those of the film's equilibria with its two neighbouring solids. In rev-vdW-DF2's tests of this slab with Cl, CO and an adatom, a finer k-mesh than the energies' moved an energy of adsorption by up to 0.03 eV (1.6%), and more held layers by 0.07 eV (4.1%), where the percentages are of those energies' mean size.", "method": "Plane-wave PAW DFT in our DFT code. rev-vdW-DF2 made the structures and vibrations, from starts that learned potentials proposed, and r²SCAN+rVV10, optB88-vdW and RPBE are single points on those structures. optB88-vdW is close kin to rev-vdW-DF2, so their agreement shows little. RPBE has no dispersion, so it binds large fragments too weakly, to the slab and to each other. A star marks what is adsorbed. Energies are electronic, with no zero-point energy unless they say so. PET-MAD ran with D3 dispersion. The slab is Ir48Si48, with its lowest 48 atoms held, in a cell of 1.57 nm² by 22.5 Å, with a dipole correction. Its k-mesh is 2×2 shifted for structures and 2×2 shifted for energies, which are extrapolated from a Gaussian smearing of 0.2 eV. Each energy had a search for lower electronic states. rev-vdW-DF2's also tested for a magnet, and the other methods have spin only where it found one. In a bond or a structure the slab's atoms are marked (s) and the layer's (l), and z is from the slab's highest atom under the layer alone. Atoms count as bonded within 1.22 times the sum of their covalent radii plus 0.1 Å, and hollows of different stacking aren't told apart. Wavenumbers are with the slab held still, so by the reduced mass the stretch of a bond to one of its atoms is too low, by up to about half where that atom is much the lighter. The layer is held still too, so the stretch of a heavy atom's bond to one of its light atoms can be several times too low. The layer's copies are spectators, and whatever the equation names is added to them. Every structure has that same count, which stay whole on the slab but are arranged anew, and its energy is taken against the layer alone, as its own search arranged it, which needn't be the lowest way. What is added can squeeze the spectators into the rest of a small cell, which can cost more than on a wide face at this coverage. Only a metal atom that is added, bare or in a complex, may bond to spectators, and not if one of its ligands is their like. Any other bond to one counts as another species, and so as another step. Whether such a layer would form, or last at a process's temperature, isn't tested here.", "the_layer_alone_in_rev-vdW-DF2": {"copies_by_their_bonds": {"F to 1 Si": 8}}, "known_errors": ["Against 9 binding energies of H, O and small molecules on Ru, Rh and Ir, derived from measurements, the mean absolute error was 0.33 eV (29% of the mean size) in rev-vdW-DF2, 0.49 (43%) in r²SCAN+rVV10, 0.33 (29%) in optB88-vdW and 0.29 (25%) in RPBE. In rev-vdW-DF2, all of them were too strong. RPBE's error is mostly that of NH₃ and two alkanes, which it binds too weakly or not at all. In rev-vdW-DF2, 7 differences between them of over 0.2 eV (0.61 on average) were 25% off, and 100% had the right sign. So rev-vdW-DF2 missed our pass mark (0.2 eV and 25%, with differences under 50% off and 85% right in sign). Trends between faces are barely tested. No measured case had a halogen, a precursor or a large ligand, or was on Mo or a compound.", "That check is of clean faces. Among spectators only two values were checked, water's binding among O on Ru and CO's barrier to burning among O on Rh (with 0.44 of a layer, against the measured 0.5), and the mean absolute error was 0.18 eV (20% of the mean size) in rev-vdW-DF2, 0.33 (37%) in r²SCAN+rVV10, 0.18 (21%) in optB88-vdW and 0.27 (30%) in RPBE. These are too few for a pass.", "A lower arrangement may exist. A fragment that is no step's reactant has seldom had such a start.", "Of 161 random states and tops on covered faces, a search twice as long from another seed found one lower by over 0.1 eV for 29 (18%), by 1.12 eV at most, and only a higher one for 25. It found one for 1 of the 2 that had none.", "In 14 random cases with no spin in the narrower cells, VASP's r²SCAN+rVV10 gave the saddles' heights over their two ends within 0.008 eV of this program's on average (1.0% of their mean size), and 0.04 eV at worst."], "search": "The learned potential PET-MAD relaxed 60 starts, and then 32 changes to the lowest. Another learned potential relaxed the lowest again. DFT relaxed 4 of the proposed structures.", "reaction": "F(g) → F*", "its_energy_eV": {"covered": {"rev-vdW-DF2": -4.03, "r²SCAN+rVV10": -3.77, "optB88-vdW": -4.15, "RPBE": -3.57, "range": "0.58 eV, 15% of their mean size (0.38 eV without RPBE)", "signs": "agree"}, "clean": {"rev-vdW-DF2": -5.52, "r²SCAN+rVV10": -5.49, "optB88-vdW": -5.48, "RPBE": -5.1}}, "in_rev-vdW-DF2": {"bonded": "F to 1 Si", "bonded_on_the_clean_face": "F to 1 Si", "bonds_to_the_slab_Å": {"F1–Si(s)": [1.6]}, "bader_charge_e": -0.84, "work_function_eV": {"the_layer_alone": 6.68, "with_it": 6.74}, "to_the_nearest_spectators_Å": ["F1–F(l) 3.68", "F1–F(l) 3.71", "F1–F(l) 3.97"], "structure_Å": "F1 0.00 0.00 1.61; Si(s) 0.10 -0.13 0.01; F(l) -1.00 -3.54 1.60; F(l) 2.80 2.44 1.59; F(l) 3.39 -2.06 1.60"}, "doubts": ["Some of these results are doubtful; see the notes after them."], "notes_on_the_results": {"doubts": ["F*, with the layer, moves an atom of the slab by about 0.96 Å, so it doesn't simply lie on the face as that was cut.", "In rev-vdW-DF2 1 of 4 starts of F* didn't stay as they were. The lowest of those moved an atom of the surface by 1.8 Å, 0.23 eV below the given state, which may be short-lived."]}, "run_times": ["a search for a fragment's layers with the learned potential PET-MAD (120 atoms): 2,787 s on 16 vCPUs (AMD EPYC).", "anneals by molecular dynamics, and relaxations with a learned potential, and not DFT, 2 runs (104 to 105 atoms): 103 to 129 s each on one shared H100.", "relaxations with a learned potential, and not DFT, 3 runs (104 to 105 atoms): 1 to 2 s each on one shared H100.", "rev-vdW-DF2 relaxation of a slab in our DFT code, 10 runs (104 to 105 atoms): 49 to 226 s each on 16 vCPUs (AMD EPYC, Intel Xeon).", "rev-vdW-DF2 single point on a slab in our DFT code, with a search for lower electronic states, 3 runs (104 to 105 atoms): 74 to 375 s each on 16 vCPUs (AMD EPYC, Intel Xeon).", "a search for a fragment's poses with the learned potential PET-MAD (97 atoms): 74 s on 16 vCPUs (AMD EPYC).", "a search for a fragment's poses among spectators with the learned potential PET-MAD (105 atoms): 205 s on 16 vCPUs (Intel Xeon).", "r²SCAN+rVV10 single point on a slab in our DFT code, with a search for lower electronic states, 2 runs (104 to 105 atoms): 170 to 220 s each on 16 vCPUs (AMD EPYC).", "optB88-vdW single point on a slab in our DFT code, with a search for lower electronic states, 2 runs (104 to 105 atoms): 47 to 52 s each on 16 vCPUs (AMD EPYC).", "RPBE single point on a slab in our DFT code, with a search for lower electronic states, 2 runs (104 to 105 atoms): 39 to 49 s each on 16 vCPUs (AMD EPYC).", "rev-vdW-DF2 force constants of an adsorbate by finite differences in our DFT code (105 atoms): 148 s on 16 vCPUs (AMD EPYC)."]}